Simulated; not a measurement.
{"formula": "SnGe3O8", "space_group": "Immm", "property": "surface energy and band edges", "of": {"face": "(0 1 0)", "termination": "2 O, with SnGe3O4 at 1.26 Å beneath it as cut"}, "method": {"name": "r²SCAN on a slab, with HSE06 for the band edges that are marked so", "program": "dft", "known_error": "In our tests on ten faces, ionisation energies were on average 0.4 eV off in HSE06 and 0.8 in r²SCAN, and up to 1.1 and 1.7 too low (MgO), and seven faces' affinities 0.3 and 0.4 eV off on average, and up to 0.9 and 1.2; the surface energy is untested."}, "notes": ["The band edges are the crystal's own, and leave out the face's states in the gap.", "The cut breaks 10.5 Ge–O (1.90 Å) bonds per nm², for the two new faces together.", "The slab is bare and stoichiometric. A learned potential (PET-OMat) chose its cut and starting positions, from which r²SCAN relaxed it, with its middle held. A reconstruction may have been missed.", "The values leave out spin–orbit coupling.", "The remaining notes are on the crystal's structure and ground state.", "The gap of an oxide of Zn, Cd, In or tetravalent Sn in r²SCAN is often half the real one."], "caution": "Some of these results are doubtful; see the notes after them.", "structure": {"cell": {"a": 5.914, "b": 6.322, "c": 6.424}, "sites": [["Sn", "2a", 0, 0, 0], ["Ge", "2b", 0, 0.5, 0.5], ["Ge", "4f", 0.2527, 0.5, 0], ["O", "4i", 0, 0, 0.3144], ["O", "4j", 0.5, 0, 0.3107], ["O", "8n", 0.2667, 0.1998, 0]], "relaxed_in": "r²SCAN", "starting_structure": "an ordered model of a disordered alloy, made by putting other elements into a structure from the Materials Project or the Crystallography Open Database and relaxing it with the learned potential PET-OMat", "slab": {"atoms": 72, "thickness_A": 19.0, "surface_cell": {"a": 5.91, "b": 6.42, "gamma": 90.0}}}, "values": {"surface_energy_J_per_m2": 1.19, "ionisation_energy_eV": 8.34, "electron_affinity_eV": 6.24, "ionisation_energy_hse06_eV": 9.28, "electron_affinity_hse06_eV": 6.0, "gap_at_face_eV": 1.87, "filled_surface_states_above_valence_top_eV": 0.23, "tensile_surface_stress_averaged_over_directions_N_per_m": 1.1, "outer_atoms_move_out_from_slab_middle_A": {"O": 0.04}}, "ground_state": {"method": "r²SCAN", "program": "dft", "energy_above_hull_meV_per_atom": 42, "magnetic_order": "none"}, "notes_on_the_results": {"notes": ["The surface stress isn't converged with thickness: a thinner slab gives 1.7 N/m."]}, "run_times": {"this_property": ["The learned potential PET-OMat, first guess at the structure, which DFT may not use (12 atoms): 9 s on 4 vCPUs (Intel Xeon).", "The learned potential PET-OMat, screening and relaxations of candidate slabs, 3 runs (at most 128 atoms): from 67 s (1 face) to 7.9 min (13 faces) on 16 vCPUs (AMD EPYC), summing to 11 min.", "r²SCAN relaxation in a fixed cell (48 atoms, 9 k-points, cell with vacuum, 6 steps): 34 s on 4 vCPUs (Intel Xeon Platinum 8488C).", "r²SCAN relaxation in a fixed cell, 5 runs (9 k-points, cell with vacuum): from 15 s (36 atoms, 5 steps) to 29 s (72 atoms, 6 steps) on 16 vCPUs (AMD EPYC), summing to 1.7 min.", "r²SCAN single point, 8 runs: from 6 s (12 atoms, 96 k-points) to 40 s (48 atoms, 16 k-points, cell with vacuum) on 4 vCPUs, summing to 2.9 min.", "r²SCAN single point, 5 runs (16 k-points, cell with vacuum): from 17 s (48 atoms) to 29 s (72 atoms) on 16 vCPUs (AMD EPYC), summing to 2.0 min.", "r²SCAN single point with band energies, 3 runs (16 k-points, cell with vacuum): from 45 s (60 atoms, bands at 24 k-points) to 55 s (72 atoms, bands at 22 k-points) on 16 vCPUs (AMD EPYC), summing to 2.5 min.", "r²SCAN single point with band energies, 2 runs (12 atoms, bands at 1 k-point): 7 s (108 k-points) and 7 s (4×4×4 k-mesh) on 4 vCPUs (AMD EPYC).", "HSE06 single point (12 atoms, 108 k-points): 10 s on 16 vCPUs (AMD EPYC).", "HSE06 single point, 3 runs (cell with vacuum): from 3.0 min (36 atoms, 9 k-points) to 3.4 min (48 atoms, 6 k-points) on 16 vCPUs (AMD EPYC), summing to 9.7 min.", "Together these used 7.5 vCPU-hours.", "These runs were for 3 cuts of its faces together."]}}